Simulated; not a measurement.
{"formula": "Zr2MnRh", "space_group": "P4/mmm", "property": "magnetocrystalline anisotropy and orbital moments", "method": {"name": "r²SCAN with spin–orbit coupling, in the projected form, by second variation, summed by tetrahedra", "program": "dft", "known_error": "On 20 ferromagnetic metals in our tests, given their measured structures and orders, it had the measured easy direction for 16 and the anisotropy constant within a factor of two for 10, but another order can reverse its sign. r²SCAN has no unique form for spins that can tilt. On 60 random magnets with small cells, in the DFT code but with smearing, older PAW data and coarser k-meshes, the spin–orbit part in its multicollinear form, which we trust less, differed from the projected form's by a median of 21%, and had the other sign for 6. In the projected form, second variation came within 10% of self-consistent runs for 56 of the 58 of those that had both."}, "notes": ["The anisotropy is for 0 K, and includes the dipolar energy. We haven't tested the orbital moments against measurements.", "The remaining notes are on the crystal's structure and ground state.", "r²SCAN can give a metal moments that are too large, or that the real one lacks, and can choose the wrong order."], "caution": "The crystal's structure or ground state is in some doubt; see the notes after the results.", "values": {"anisotropy_constant_MJ_per_m3": -0.25, "anisotropy_energy_meV_per_magnetic_atom": -0.11, "easy_plane_at_right_angles_to": "c", "direction_is_clear_of_the_k_point_error": true, "field_that_turns_it_out_of_the_plane_T": 1.8, "spin_magnetisation_T": 0.34, "orbital_moments_μB": {"spins along c": {"Zr": -0.022, "Mn": 0.004, "Rh": 0.031}, "spins along a": {"Zr": -0.018, "Mn": -0.002, "Rh": 0.026}}}, "structure": {"cell": {"a": 4.703, "c": 3.225}, "sites": [["Zr", "2e", 0, 0.5, 0.5], ["Mn", "1a", 0, 0, 0], ["Rh", "1c", 0.5, 0.5, 0]], "relaxed_in": "r²SCAN", "starting_structure": "a calculated one from the Alexandria database"}, "ground_state": {"method": "r²SCAN", "program": "dft", "energy_above_hull_meV_per_atom": 108, "magnetic_order": "ferromagnetic", "kind_of_order_is_decided_in_this_method": false}, "notes_on_the_results": {"notes": ["Spin–orbit coupling is added to the collinear state by second variation. In r²SCAN the spin moments within atomic spheres are Zr −0.41, Mn 3.19, Rh 0.29 μB. The magnetic atoms are taken to be those of Mn.", "The spins lie in the plane at right angles to c. Along c they cost 0.109 meV per magnetic atom more, so K = −0.246 MJ/m³, to within about 0.044 from the k-points and how they are summed.", "In meV per magnetic atom, the energy along a less that along c is made of −0.137 from spin–orbit coupling in second variation with smearing, −0.002 from removing the smearing and +0.029 from the dipolar fields between the atoms (without a sample's shape). Half the change in each element's spin–orbit energy is Zr −0.055, Mn −0.081, Rh −0.016. That splits what two elements cause together equally between them, and would add up to the first part if second order were exact.", "Orbital moments are means over a site's atoms, projected on orthogonalised (Löwdin) atomic orbitals, in second variation, and positive where parallel to the atom's spin.", "As a magnet it has no easy axis, and so no magnetic hardness.", "The dipolar part is summed over the spin density of the run without spin–orbit coupling. It leaves out each atom's field on itself, taking an atom to be all the points that lie nearest to it. With touching spheres as the atoms, it would be +0.028 meV per magnetic atom, in place of +0.029.", "In its projected form, r²SCAN sees the spin density only along the direction that is being tested, so a tilt of the spins away from that direction has no exchange field.", "The finest k-mesh has 4,096 points. The directions' energies are summed on it by tetrahedra, which have no smearing but converge more slowly with the k-mesh. The density, the spin and orbital moments and the elements' shares have a Gaussian smearing of 0.1 eV. The PAW data and the cutoff, of 528 eV, are the defaults of the DFT code.", "The remaining notes are on the crystal's structure and ground state.", "The magnetic order is undecided, since the lowest states are too close to rank with confidence."]}, "run_times": {"this_property": ["r²SCAN single point (4 atoms, 512 k-points, spin-polarised): 10 s on 4 vCPUs (Intel Xeon).", "NumPy and SciPy, dipolar sum over the spin density: 1 s on 4 vCPUs (Intel Xeon).", "r²SCAN single point with force-theorem magnetic anisotropy, continued from the converged state (4 atoms, 512 k-points, 4,096-point k-mesh for the non-self-consistent bands, spin-polarised): 59 s on 4 vCPUs (Intel Xeon).", "Together these used 4.7 vCPU-minutes."]}}